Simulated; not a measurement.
{"formula": "Hf3Zr3VBi2", "space_group": "P-62m", "property": "relaxed structure and formation energy", "method": {"name": "r²SCAN", "program": "our DFT code", "known_error": "On magnetic metals in our tests, it missed measured formation enthalpies by 0.08 eV per atom and volumes by 2% on average. Its competing phases and elements may have used any of our builds. Put on one zero, their energies agreed within 0.13 meV per atom in nine of ten, but about one magnetic run in fifty ended in another state."}, "notes": ["A learned potential took the relaxation's first steps, and DFT finished it. No distortion of lower symmetry was looked for, except any that an order of spins or orbitals brings, so the crystal may be unstable against one.", "The hull is built from a list of measured and predicted phases of these elements, in the same method. Most of those were relaxed by a learned potential and then loosely by DFT, which in a few left the potential's cell as it was.", "In our tests the cohesive energies of 22 transition metals missed by 0.4 eV per atom on average, and a compound carries its elements' errors in proportion.", "Without spin–orbit coupling, which lowers free atoms of Tl, Pb, Bi and Po, the cohesive energy is too high.", "The states at the Fermi level are averaged over about 0.1 eV.", "Our list of phases has no other structure of this formula, so none was compared.", "r²SCAN can give a metal moments that are too large, or that the real one lacks, and can choose the wrong order."], "values": {"formation_energy_eV_per_atom": -0.263, "energy_above_hull_meV_per_atom": 0, "cohesive_energy_eV_per_atom": 5.31, "band_gap_eV": 0.0, "states_at_fermi_level_per_eV_per_atom": 0.45, "unenhanced_sommerfeld_coefficient_mJ_per_K2_per_mol_of_atoms": 1.07, "density_g_per_cm3": 10.5, "volume_Å3_per_atom": 22.45, "magnetic_order": "ferromagnetic", "kind_of_order_is_decided_in_this_method": true, "net_moment_μB_per_formula_unit": 1.1, "formation_energy_with_spin_orbit_eV_per_atom": -0.245, "band_gap_with_spin_orbit_eV": 0.0, "states_at_fermi_level_with_spin_orbit_per_eV_per_atom": 0.46, "dimensions_of_bonding": 3, "is_polar": false, "nearest_neighbours_Å": {"Hf–V": 2.65, "Zr–V": 3.05, "Hf–Bi": 3.06}, "neighbours": {"Hf": "2 V at 2.65 Å (93° apart), 2 Bi at 3.06 Å, 2 Hf at 3.17 Å and 6 Zr (4 at 3.28 and 2 at 3.50 Å)", "Zr": "1 V at 3.05 Å, 4 Bi at 3.08 Å and 6 Hf (4 at 3.28 and 2 at 3.50 Å)", "V": "6 Hf at 2.65 Å and 3 Zr at 3.05 Å", "Bi": "3 Hf at 3.06 Å and 6 Zr at 3.08 Å"}, "shortest_distances_of_other_pairs_Å": {"Zr–Zr": 3.84, "V–V": 3.84, "Bi–Bi": 3.84}, "lowest_mixture_of_other_formulas": [{"formula": "Zr2Bi", "space_group": "I4/mmm", "share_of_atoms": 0.5, "formation_energy_eV_per_atom": -0.416, "structure_is_by_analogy": true}, {"formula": "Hf", "share_of_atoms": 0.222}, {"formula": "Hf4VBi2", "space_group": "I4/mcm", "share_of_atoms": 0.194, "formation_energy_eV_per_atom": -0.267, "structure_is_by_analogy": true}, {"formula": "V", "share_of_atoms": 0.083}], "energy_above_that_mixture_meV_per_atom": -3}, "structure": {"cell": {"a": 7.796, "c": 3.839}, "sites": [["Hf", "3f", 0.2346, 0, 0], ["Zr", "3g", 0.6093, 0, 0.5], ["V", "1b", 0, 0, 0.5], ["Bi", "2c", "1/3", "2/3", 0]], "relaxed_in": "r²SCAN", "before_relaxation": {"source": "a calculated one from the Open Quantum Materials Database", "space_group": "P-62m", "cell": {"a": 7.857, "c": 3.782}, "sites": [["Hf", "3f", 0.2358, 0, 0], ["Zr", "3g", 0.6132, 0, 0.5], ["V", "1b", 0, 0, 0.5], ["Bi", "2c", "1/3", "2/3", 0]]}}, "notes_on_the_results": {"notes": ["The values with spin–orbit coupling rest on a further run, with no atom moved and the spins started along c. All the others leave it out. In our tests on six compounds, our DFT code and VASP differed by 0.01 eV per atom on average in the coupling's effect on the formation energy. The coupling's change in the states at the Fermi level is only rough, above all near a band's edge, since its tetrahedra aren't corrected for the bands' curvature.", "The formation energy is relative to hcp Hf, ω-Zr (lower in r²SCAN than its usual form), bcc V and rhombohedral Bi.", "The relaxed crystal is itself among the listed phases, one from OQMD."]}, "run_times": {"relaxation_and_ground_state": ["The learned potential PET-OMat, first guess at the structure, which DFT may not use (9 atoms): 13 s on 4 vCPUs (AMD EPYC).", "Our DFT code, r²SCAN single point, 7 runs (9 atoms): from 12 s (225 k-points, light settings) to 37 s (360 k-points, spin-polarised, light settings) on 4 vCPUs (AMD EPYC), summing to 3.0 min.", "Our DFT code, r²SCAN single point, 8 runs (spin-polarised): from 20 s (18 atoms, 5×5×5 k-mesh, light settings) to 3.1 min (36 atoms, 192 k-points) on 16 vCPUs (AMD EPYC), summing to 9.2 min.", "Our DFT code, r²SCAN relaxation, 3 runs (spin-polarised): from 27 s (9 atoms, 250 k-points, 5 steps) to 2.1 min (36 atoms, 75 k-points, 4 steps) on 16 vCPUs (AMD EPYC), summing to 3.5 min.", "Our DFT code, r²SCAN single point with band energies (9 atoms, 768 k-points, bands at 128 k-points, spin-polarised): 45 s on 16 vCPUs (AMD EPYC).", "Our DFT code, r²SCAN single point with density of states (9 atoms, 128 k-points, 1,024-point k-mesh for the density of states, spin-polarised): 22 s on 16 vCPUs (AMD EPYC).", "Our DFT code, r²SCAN+SOC single point with density of states (9 atoms, 128 k-points, 1,024-point k-mesh for the density of states): 58 s on 16 vCPUs (AMD EPYC).", "Together these used 4.2 vCPU-hours."]}}